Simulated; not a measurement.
{"formula": "VFe4Ir", "space_group": "C2/m", "property": "Bader charges", "method": {"name": "r²SCAN, with Bader's analysis of the density", "program": "our DFT code", "known_error": "In our tests on over 100 crystals, our DFT code's and VASP's mean charges of an element differed by 0.01 e in the median, and by about 0.3 e at most, in perchlorates, where our DFT code's match a calculation with all the electrons."}, "notes": ["Sites are numbered by element in the order of the structure's list, and are given only where an element's atoms differ by 0.05 e or more.", "A Bader charge is not an oxidation state: in a salt it's usually smaller, and in an alloy it also counts how the atoms share the space.", "Our own script averages the atoms' charges, and gives any maximum of the density on a bond between two like atoms of a non-metal or metalloid to those atoms.", "Electrons between the atoms, as in an electride, count as an atom's unless the density has a maximum there.", "The values leave out spin–orbit coupling.", "The remaining notes are on the crystal's structure and ground state.", "r²SCAN puts the magnetic metals Cr, Fe and Co too low in energy beside many of their compounds, so one that has been made can seem unstable, most of all where that element is among its competing phases.", "r²SCAN can give a metal moments that are too large, or that the real one lacks, and can choose the wrong order."], "values": {"mean_charges_e": {"V": 0.89, "Fe": 0.06, "Ir": -1.15}, "charges_of_unlike_sites_e": {"Fe1": 0.12, "Fe2": 0.01}, "mean_basin_volumes_Å3": {"V": 10.4, "Fe": 11.7, "Ir": 18.5}}, "structure": {"cell": {"a": 9.351, "b": 2.948, "c": 5.761, "beta": 107.99}, "sites": [["V", "2a", 0, 0, 0], ["Fe", "4i", 0.3288, 0, 0.6682], ["Fe", "4i", 0.3294, 0, 0.161], ["Ir", "2c", 0, 0, 0.5]], "relaxed_in": "r²SCAN", "starting_structure": "a calculated one from the Alexandria database"}, "ground_state": {"method": "r²SCAN", "program": "our DFT code", "energy_above_hull_meV_per_atom": 32, "magnetic_order": "ferrimagnetic"}, "run_times": {"this_property": ["Our DFT code, r²SCAN single point with Bader charges (6 atoms, 1,152 k-points, spin-polarised): 35 s on 16 vCPUs (AMD EPYC)."]}}